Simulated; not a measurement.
{"formula": "K(H3PO4)(H2PO4)", "space_group": "P2_1/c", "property": "refractive index and optical absorption", "method": {"name": "r²SCAN by independent particles, moved to HSE06's gap, without excitons, local fields, phonons or spin–orbit coupling", "program": "dft", "known_error": "In our tests on 54 crystals with direct gaps over 1.2 eV, it missed the refractive index measured below the gap by 3% on average, while Abbe numbers were about a quarter too high, and absorption near the edge was often only half the measured."}, "notes": ["The onsets share the error of HSE06's gap. In our tests on 19 crystals other than halides to which it gave over 6 eV, HSE06 missed the measured gap, mostly an edge of absorption, by 0.65 eV on average, and was usually too narrow.", "The remaining notes are on the crystal's structure and ground state.", "The gap in r²SCAN is typically 20 to 30% too narrow, by our tests."], "structure": {"cell": {"a": 7.86, "b": 10.654, "c": 9.596, "beta": 114.74}, "sites": [["K", "4e", 0.2141, 0.1262, 0.1349], ["H", "4e", 0.0215, 0.708, 0.6773], ["H", "4e", 0.1247, 0.0301, 0.4504], ["H", "4e", 0.3036, 0.581, 0.3688], ["H", "4e", 0.4379, 0.077, 0.694], ["H", "4e", 0.4307, 0.7444, 0.0194], ["P", "4e", 0.1171, 0.068, 0.7285], ["P", "4e", 0.3475, 0.7221, 0.711], ["O", "4e", 0.0727, 0.4953, 0.8386], ["O", "4e", 0.0842, 0.1999, 0.7788], ["O", "4e", 0.1408, 0.7113, 0.6093], ["O", "4e", 0.2079, 0.0764, 0.6184], ["O", "4e", 0.243, 0.4996, 0.3816], ["O", "4e", 0.4008, 0.7023, 0.3575], ["O", "4e", 0.4233, 0.5835, 0.7513], ["O", "4e", 0.4571, 0.7137, 0.1257]], "relaxed_in": "r²SCAN", "starting_structure": "a calculated one from the Materials Project"}, "values": {"refractive_index_at_long_wavelengths": 1.49, "electronic_permittivity": 2.22, "refractive_index_at_589_nm": 1.5, "refractive_index_at_589_nm_by_polarisation": {"along b": 1.48, "at 54° from a": 1.5, "at 29° from c": 1.52}, "birefringence_at_long_wavelengths": 0.035, "birefringence_at_589_nm": 0.036, "abbe_number": 89, "onset_of_direct_absorption_at_1_per_μm_eV": 8.6, "onset_above_band_gap_eV": 1.07, "onset_of_direct_absorption_at_10_per_μm_eV": 9.35, "direct_absorption_at_589_nm_per_μm": 0, "efficiency_of_an_ideal_solar_cell_0.5_μm_thick_by_direct_absorption_percent": 0.0}, "ground_state": {"method": "r²SCAN", "program": "dft", "energy_above_hull_meV_per_atom": 0, "magnetic_order": "none"}, "notes_on_the_results": {"notes": ["Every transition is moved up by 1.15 eV, which makes the least direct gap 7.60 eV, as in HSE06. The band gap in HSE06 is 7.53 eV, and without phonons nothing is absorbed between the two.", "The transition across r²SCAN's least direct gap, at Γ, is weak: its Kane energy 2|p|²/m is 0.07 eV, as a mean over polarisations. That is summed over the 4 transitions within about 0.03 eV of the lowest. The first transition at that point whose mean Kane energy is 1 eV or more lies 1.37 eV higher.", "Direct absorption that is under 1 per μm, but can still matter in a thick piece, begins at the least direct gap of 7.60 eV.", "Some polarisation reaches 1 per μm at 8.53 eV, and at 8.68 eV all of them do, a spread of 0.15 eV. The first polarisation lies at 9° from c and the last at 5° from a, 69° apart.", "Up to 15 eV, the mean ε₂, smoothed by 0.1 eV, has a peak of 2.6 at 12.0 eV."]}, "run_times": {"this_property": ["HSE06 single point with band energies (64 atoms, 8 k-points, bands at 4 k-points): 30 s on 32 vCPUs (AMD EPYC).", "r²SCAN single point with independent-particle optics (64 atoms, 24 k-points, 322 bands, k·p interpolation between the k-points): 62 s on 16 vCPUs (AMD EPYC).", "r²SCAN single point with independent-particle optics (64 atoms, 24 k-points, 1 k-point for the optics, 119 empty bands): 31 s on 16 vCPUs (AMD EPYC).", "Together these used 41 vCPU-minutes."]}}